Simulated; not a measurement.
{"formula": "TiTaPd6", "space_group": "P4/mmm", "property": "plasma frequency and Fermi velocity", "method": {"name": "r²SCAN", "program": "The DFT code and BoltzTraP2 26.3.1", "known_error": "In our tests on 28 metals, its plasma frequencies missed the measured ones by 13% in the median and were mostly too high, most of all in the magnets Fe and FeSn, at 1.7 and 2.6 times the measured."}, "notes": ["BoltzTraP2 interpolated the bands from 576 irreducible k-points. The sums over the Fermi surface are at 300 K, without spin–orbit coupling. The plasma frequency is Drude's, unscreened. All electrons are taken to have one mean free path λ, which isn't calculated. Correlations that make electrons heavier are left out.", "These are the figures of the magnetic order that is given, and can change much with that order.", "The remaining notes are on the crystal's structure and ground state.", "r²SCAN can give a metal moments that are too large, or that the real one lacks, and can choose the wrong order."], "caution": "The crystal's structure or ground state is in some doubt; see the notes after the results.", "values": {"plasma_frequency_eV": 2.31, "rms_fermi_velocity_1e5_m_per_s": 1.99, "resistivity_times_mean_free_path_1e-16_ohm_m2": 21.3, "lowest_plasma_frequency_eV": 2.05, "highest_plasma_frequency_eV": 2.74, "resistivity_times_mean_free_path_along_best_axis_1e-16_ohm_m2": 14.2, "resistivity_times_mean_free_path_along_worst_axis_1e-16_ohm_m2": 28.3}, "structure": {"cell": {"a": 5.551, "c": 3.912}, "sites": [["Ti", "1a", 0, 0, 0], ["Ta", "1c", 0.5, 0.5, 0], ["Pd", "2f", 0, 0.5, 0], ["Pd", "4k", 0.2514, 0.2514, 0.5]], "relaxed_in": "r²SCAN", "starting_structure": "a calculated one from the Alexandria database"}, "ground_state": {"method": "r²SCAN", "program": "dft", "energy_above_hull_meV_per_atom": 73, "magnetic_order": "antiferromagnetic", "kind_of_order_is_decided_in_this_method": false}, "notes_on_the_results": {"notes": ["The plasma frequency is 2.05 eV in the ab plane and 2.74 along c, with a root mean square of 2.31. On their own k-mesh, these sums have 0.78 states per eV and atom at the Fermi level.", "The resistivity times λ is 28.3 × 10⁻¹⁶ Ω m² in the ab plane and 14.2 along c, with a harmonic mean of 21.3.", "The remaining notes are on the crystal's structure and ground state.", "The magnetic order is undecided, since the lowest states are too close to rank with confidence."]}, "run_times": {"this_property": ["r²SCAN single point with band energies, 8 runs (16 atoms, 448 k-points, spin-polarised): from 28 s (bands at 42 k-points) to 82 s (bands at 320 k-points) on 16 vCPUs (AMD EPYC), summing to 6.7 min.", "BoltzTraP2, band interpolation and Boltzmann transport, 4 runs (16 atoms, 20 bands): from 5 s (42 irreducible k-points) to 14 s (576 irreducible k-points) on 4 vCPUs (AMD EPYC), summing to 37 s.", "Together these used 1.8 vCPU-hours."]}}